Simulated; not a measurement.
{"series": "Ions by the loss of Br from MBr3(thf), in the gas", "what_changes": "the central atom, M", "about": "These values are gathered from the members' own records, and the series may have further members that aren't given here. A pair of members is compared in the methods that have both. The methods disagree on it if two put it in opposite orders, each by more than any stated margin, and it's otherwise too close to tell if one is within that margin. Signs are counted likewise. A percentage is null where the mean size is within the margin. Agreement between methods doesn't show that they're right.", "quantities": [{"quantity": "the threshold at 0 K of dissociative attachment, with the electron on what is lost, in eV", "methods_and_checks": ["A threshold is the least energy that an electron has to bring for the parts at rest, with no barrier or resonance calculated, and a negative one means that the step gives out energy. Single points in PySCF, in a triple-zeta basis with diffuse functions (quadruple zeta for CCSD(T)), on ωB97X-D3(BJ) structures, with a shared spin–orbit shift and, unless the value is vertical, zero-point energy. A member may never have been made. Each ion has the lowest form that any start reached. Other isomers weren't searched for, and may lie lower. Thresholds of attachment aren't checked against measurements."], "members": [{"member": "e⁻ + BBr3(thf) → BBr2(thf) + Br⁻", "ωB97M-V": 0.97, "PBE0-D3(BJ)": 0.8, "r²SCAN-D4": 0.65, "B2GP-PLYP-D3(BJ)": 0.89, "CCSD(T)": 0.87}, {"member": "e⁻ + AlBr3(thf) → AlBr2(thf) + Br⁻", "ωB97M-V": 1.39, "PBE0-D3(BJ)": 1.22, "r²SCAN-D4": 1.18, "B2GP-PLYP-D3(BJ)": 1.35, "CCSD(T)": 1.32}, {"member": "e⁻ + GaBr3(thf) → GaBr2(thf) + Br⁻", "ωB97M-V": 0.53, "PBE0-D3(BJ)": 0.52, "r²SCAN-D4": 0.48, "B2GP-PLYP-D3(BJ)": 0.65}, {"member": "e⁻ + InBr3(thf) → InBr2(thf) + Br⁻", "ωB97M-V": 0.16, "PBE0-D3(BJ)": 0.13, "r²SCAN-D4": 0.06, "B2GP-PLYP-D3(BJ)": 0.22}], "agreement": {"margin": 0.05, "all methods": {"on_each_member's_sign": {"agree": 4, "disagree": 0}, "on_each_pair's_order": {"agree": 6, "disagree": 0}}, "PBE0-D3(BJ) against ωB97M-V": {"on_each_member's_sign": {"agree": 4, "disagree": 0}, "on_each_pair's_order": {"agree": 6, "disagree": 0}, "mean_difference": -0.095, "mean_absolute_difference_as_percent_of_the_mean_size": 12.5, "mean_absolute_difference_in_changes_between_members_as_percent_of_their_mean_size": 15.0}, "r²SCAN-D4 against ωB97M-V": {"on_each_member's_sign": {"agree": 4, "disagree": 0}, "on_each_pair's_order": {"agree": 6, "disagree": 0}, "mean_difference": -0.17, "mean_absolute_difference_as_percent_of_the_mean_size": 22.3, "mean_absolute_difference_in_changes_between_members_as_percent_of_their_mean_size": 22.3}, "B2GP-PLYP-D3(BJ) against ωB97M-V": {"on_each_member's_sign": {"agree": 4, "disagree": 0}, "on_each_pair's_order": {"agree": 6, "disagree": 0}, "mean_difference": 0.015, "mean_absolute_difference_as_percent_of_the_mean_size": 9.8, "mean_absolute_difference_in_changes_between_members_as_percent_of_their_mean_size": 16.9}, "CCSD(T) against ωB97M-V": {"on_each_member's_sign": {"agree": 2, "disagree": 0}, "on_each_pair's_order": {"agree": 1, "disagree": 0}, "mean_difference": -0.085, "mean_absolute_difference_as_percent_of_the_mean_size": 7.2, "mean_absolute_difference_in_changes_between_members_as_percent_of_their_mean_size": 7.1}}}, {"quantity": "the threshold at 0 K of dissociative ionisation, in eV", "methods_and_checks": ["A threshold is the least energy that an electron has to bring for the parts at rest, with no barrier or resonance calculated, and a negative one means that the step gives out energy. Single points in PySCF, in a triple-zeta basis with diffuse functions (quadruple zeta for CCSD(T)), on ωB97X-D3(BJ) structures, with a shared spin–orbit shift and, unless the value is vertical, zero-point energy. A member may never have been made. Each ion has the lowest form that any start reached. Other isomers weren't searched for, and may lie lower. The check that follows covers only the members that are marked as within it. On 16 measured thresholds of dissociative ionisation (of halomethanes, three hydrides and three carbonyls), ωB97M-V is off by a mean of 0.25 eV (2.1%), which passes the limit of 3% that was set beforehand, as do its trends."], "members": [{"member": "e⁻ + BBr3(thf) → BBr2(thf)⁺ + Br + 2 e⁻", "ωB97M-V": 9.04, "PBE0-D3(BJ)": 9.11, "r²SCAN-D4": 9.09, "B2GP-PLYP-D3(BJ)": 9.02, "CCSD(T)": 9.11}, {"member": "e⁻ + AlBr3(thf) → AlBr2(thf)⁺ + Br + 2 e⁻", "ωB97M-V": 10.12, "PBE0-D3(BJ)": 10.19, "r²SCAN-D4": 10.21, "B2GP-PLYP-D3(BJ)": 10.13, "CCSD(T)": 10.17}, {"member": "e⁻ + GaBr3(thf) → GaBr2(thf)⁺ + Br + 2 e⁻", "ωB97M-V": 9.97, "PBE0-D3(BJ)": 10.02, "r²SCAN-D4": 10.09, "B2GP-PLYP-D3(BJ)": 10.0}, {"member": "e⁻ + InBr3(thf) → InBr2(thf)⁺ + Br + 2 e⁻", "ωB97M-V": 9.97, "PBE0-D3(BJ)": 9.99, "r²SCAN-D4": 10.07, "B2GP-PLYP-D3(BJ)": 9.99}], "agreement": {"margin": 0.05, "all methods": {"on_each_member's_sign": {"agree": 4, "disagree": 0}, "on_each_pair's_order": {"agree": 5, "disagree": 0, "too_close_to_tell": 1}}, "PBE0-D3(BJ) against ωB97M-V": {"on_each_member's_sign": {"agree": 4, "disagree": 0}, "on_each_pair's_order": {"agree": 5, "disagree": 0, "too_close_to_tell": 1}, "mean_difference": 0.0525, "mean_absolute_difference_as_percent_of_the_mean_size": 0.5, "mean_absolute_difference_in_changes_between_members_as_percent_of_their_mean_size": 5.2}, "r²SCAN-D4 against ωB97M-V": {"on_each_member's_sign": {"agree": 4, "disagree": 0}, "on_each_pair's_order": {"agree": 5, "disagree": 0, "too_close_to_tell": 1}, "mean_difference": 0.09, "mean_absolute_difference_as_percent_of_the_mean_size": 0.9, "mean_absolute_difference_in_changes_between_members_as_percent_of_their_mean_size": 6.8}, "B2GP-PLYP-D3(BJ) against ωB97M-V": {"on_each_member's_sign": {"agree": 4, "disagree": 0}, "on_each_pair's_order": {"agree": 5, "disagree": 0, "too_close_to_tell": 1}, "mean_difference": 0.01, "mean_absolute_difference_as_percent_of_the_mean_size": 0.2, "mean_absolute_difference_in_changes_between_members_as_percent_of_their_mean_size": 4.9}, "CCSD(T) against ωB97M-V": {"on_each_member's_sign": {"agree": 2, "disagree": 0}, "on_each_pair's_order": {"agree": 1, "disagree": 0}, "mean_difference": 0.06, "mean_absolute_difference_as_percent_of_the_mean_size": 0.6, "mean_absolute_difference_in_changes_between_members_as_percent_of_their_mean_size": 1.9}}}, {"quantity": "the threshold at 0 K of dissociative attachment, with the electron on what remains, in eV", "methods_and_checks": ["A threshold is the least energy that an electron has to bring for the parts at rest, with no barrier or resonance calculated, and a negative one means that the step gives out energy. Single points in PySCF, in a triple-zeta basis with diffuse functions (quadruple zeta for CCSD(T)), on ωB97X-D3(BJ) structures, with a shared spin–orbit shift and, unless the value is vertical, zero-point energy. A member may never have been made. Each ion has the lowest form that any start reached. Other isomers weren't searched for, and may lie lower. Thresholds of attachment aren't checked against measurements."], "members": [{"note": "BBr2(thf)⁻ has 1 stretched or broken B–O bond (5.36 Å). Without the long bond, its pieces are BBr2 (Hirshfeld charge -0.84) and C4H8O (Hirshfeld charge -0.16). So this value isn't comparable with an intact ion's.", "ωB97M-V": 3.1, "PBE0-D3(BJ)": 3.22, "r²SCAN-D4": 3.18, "B2GP-PLYP-D3(BJ)": 3.23, "CCSD(T)": 3.02}, {"ωB97M-V": 2.91, "PBE0-D3(BJ)": 3.01, "r²SCAN-D4": 3.21, "B2GP-PLYP-D3(BJ)": 3.12, "CCSD(T)": 3.06}, {"note": "GaBr2(thf)⁻ has 1 stretched or broken Ga–O bond (2.76 Å). Without the long bond, its pieces are GaBr2 (Hirshfeld charge -0.90) and C4H8O (Hirshfeld charge -0.10). So this value isn't comparable with an intact ion's.", "ωB97M-V": 1.06, "PBE0-D3(BJ)": 1.2, "r²SCAN-D4": 1.31, "B2GP-PLYP-D3(BJ)": 1.3}, {"ωB97M-V": 0.53, "PBE0-D3(BJ)": 0.58, "r²SCAN-D4": 0.66, "B2GP-PLYP-D3(BJ)": 0.55}]}]}